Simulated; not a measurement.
{"formula": "Na2PdO2", "space_group": "Immm", "property": "point defect", "of": {"defect": "interstitial H"}, "method": {"name": "HSE06 supercell at one k-point, with the atoms held where r²SCAN left them after a search in PBEsol, and corrected for its size", "program": "VASP 6.6.1, with our DFT code for the band gap and the permittivities, and pydefect 0.10.1 for the correction"}, "notes": ["Charges from +1 to −1 were calculated, in a supercell of 60 atoms whose images lie 9.5 Å apart. There, at one mean-value k-point, away from Γ, VASP relaxed ten defect structures with PBEsol, and then, with r²SCAN, the best at each charge that the defect held. A relaxation stops, often at its first step in the second functional, once it is predicted to gain under 4 meV more in the first or 8 meV in the second, and that gain is counted. One that runs out of steps may have up to 50 meV left. The size correction (after Kumagai and Oba) uses a static permittivity of 5.4 to 10.6 by axis.", "Only its likeliest places were calculated, so a lower one may have been missed. Only the nearest neighbours are listed, so longer bonds may be left out.", "In such a compound of Pd, HSE06's gap may be too wide as well as too narrow, and the levels' depths err with it.", "The remaining notes are on the crystal's structure and ground state.", "In our tests on compounds of Rh, Ir, Pd, Pt or Au with oxygen or a halogen, the gap in r²SCAN was typically 30 to 50% narrower than HSE06's, which may itself be too wide."], "structure": {"cell": {"a": 3.071, "b": 4.549, "c": 9.63}, "sites": [["Na", "4i", 0, 0, 0.3201], ["Pd", "2a", 0, 0, 0], ["O", "4j", 0.5, 0, 0.14]], "relaxed_in": "r²SCAN", "starting_structure": "a calculated one, made by putting other elements into a structure from the Materials Project or the Crystallography Open Database and relaxing it with the learned potential PET-OMat"}, "values": {"host_band_gap_eV": 3.11, "stable_charges": [1, 0, -1], "transition_levels": [{"charges": "+1/0", "above_valence_band_eV": 1.74, "below_conduction_band_eV": 1.37}, {"charges": "0/-1", "above_valence_band_eV": 2.3, "below_conduction_band_eV": 0.81}]}, "ground_state": {"method": "r²SCAN", "program": "our DFT code", "energy_above_hull_meV_per_atom": 0, "magnetic_order": "none"}, "notes_on_the_results": {"notes": ["VASP then ran HSE06 on three of the defect's structures and on the perfect cell, with the atoms held. Those are the states that were stable in r²SCAN or might become so, and the hybrid hasn't tested any other charge. The valence-band top is the perfect cell's highest level, moved by r²SCAN's step from its k-point to the true top, and the gap of 3.1 eV is HSE06's by our DFT code.", "As the Fermi level rises through the gap, the defect's charge goes from +1 to 0, then −1. (+1/0) lies 1.74 eV above the valence-band top and 1.37 eV below the conduction-band bottom. (0/−1) lies 2.30 eV above the valence-band top and 0.81 eV below the conduction-band bottom.", "Counting from the valence-band top, the study from r²SCAN's energies, in the same gap, has (+1/0) at 1.67 eV; (0/−1) at 2.03 eV.", "At a charge of +1, it has 1 O at 0.97 Å. At a charge of 0, with one unpaired electron and 72% of the atoms' spin on one Pd, it has 1 O at 0.99 Å. At a charge of −1, it has 4 Na at 2.21 Å and 2 Pd at 2.38 Å."], "on_the_method": {"known_error": "This sort of defect wasn't checked systematically, but donors' levels deeper than 0.1 eV were 0.3 eV from measured ones on average, and anion vacancies' 0.5 eV."}}, "run_times": {"this_property": ["Our DFT code, r²SCAN single point (5 atoms, 135 k-points): 7 s on 4 vCPUs (Intel Xeon).", "Our DFT code, HSE06 single point with band energies (5 atoms, 135 k-points, bands at 7 k-points): 34 s on 16 vCPUs (Intel Xeon).", "Our DFT code, r²SCAN single point with band energies (5 atoms, 384 k-points, bands at 4 k-points): 8 s on 4 vCPUs (Intel Xeon).", "Our DFT code, r²SCAN DFPT Γ-point phonons, permittivity and Born charges with their ground state (5 atoms, 240 k-points, further k-points of its own for the field's response): 12 s on 16 vCPUs (Intel Xeon).", "pydefect, finite-size charge corrections, 12 runs: 2 to 3 s each on 4 vCPUs, summing to 27 s.", "Its runs, timed or not, include those on the perfect crystal, and the semilocal search for the defect's structures."]}}